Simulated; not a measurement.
{"formula": "HfB2O5", "space_group": "P2_1/c", "property": "the thermal expansion, the Grüneisen parameter, and the volume and bulk modulus when warm", "method": {"name": "quasi-harmonic phonons, starting from the crystal as relaxed in r²SCAN", "program": "The DFT code; the learned potential PET-OMAD; the learned potential PET-MAD; the learned potential PET-OMat", "settings": {"functional": "r2SCAN", "axes": false}, "run_in": "r²SCAN", "by_quantity": ["bulk modulus: r²SCAN, Reuss's bound at 300 K", "Grüneisen parameter: r²SCAN, quasi-harmonic to first order, at 300 K", "heat capacity: r²SCAN, quasi-harmonic to first order, at constant pressure, with the electrons' part, if any, at 300 K", "linear thermal expansion: r²SCAN, quasi-harmonic to first order, at 300 K; a mean over directions", "mean linear thermal expansion: r²SCAN, quasi-harmonic to first order; a mean over directions"], "in_general": "Phonons at a few wavevectors are calculated with the crystal pulled and pushed, after relaxing it in the chosen functional. Grüneisen's relation gives the expansion, at the volume of 0 K. Further anharmonicity and magnetic disorder are left out. For 50 simple crystals at 300 K, PBEsol and r²SCAN were typically 5–10% off measurement, and one time in ten a quarter off (Adachi, 2009; Corruccini and Gniewek, 1961; others). The DFT code gives the forces and stresses. Our own scripts take the compliance and the phonons by finite differences, and sum over the modes. Learned potentials, on structures that they relaxed, usually guide the choice of wavevectors and swelling.", "caveats": ["Learned potentials only chose its wavevectors and screened its stability.", "This first-order formula was chosen here over the full quasi-harmonic one because it matched measured expansions better, and this crystal may have been among those compared."]}, "caution": "Some of these results are doubtful; see the notes after them.", "values": {"mean_linear_thermal_expansion_at_300_K_by_r²SCAN_in_10⁻⁶/K": 4.4, "mean_linear_thermal_expansion_from_300_to_1000_K_by_r²SCAN_in_10⁻⁶/K": 6.1, "mean_Grüneisen_parameter_at_300_K_by_r²SCAN": 1.13, "thermal_pressure_coefficient_at_300_K_by_r²SCAN_in_MPa/K": 3.03, "Reuss_bulk_modulus_at_300_K_by_r²SCAN_in_GPa": "228.5 (and 237.5 at 0 K without vibrations)", "heat_capacity_at_constant_pressure_at_300_K_by_r²SCAN_in_J/(K·mol_of_atoms)": 13.8, "volume_at_300_K_with_vibrations_by_r²SCAN_in_Å³_per_atom": "8.58 (and 8.49 without them)", "mean_linear_thermal_expansion_at_300_K_in_the_full_quasi-harmonic_approximation_by_r²SCAN_in_10⁻⁶/K": 4.5, "share_of_the_positive_part_of_the_expansion_at_300_K_that_modes_with_a_negative_Grüneisen_parameter_cancel_by_r²SCAN_in_%": 0}, "structure": {"cell": {"a": 4.384, "b": 6.906, "c": 8.97, "beta": 90.72}, "sites": [["Hf", "4e", 0.0012, 0.1123, 0.1707], ["B", "4e", 0.4643, 0.0869, 0.6664], ["B", "4e", 0.4727, 0.7293, 0.5764], ["O", "4e", 0.2132, 0.5903, 0.8206], ["O", "4e", 0.2315, 0.5971, 0.532], ["O", "4e", 0.3051, 0.1551, 0.8082], ["O", "4e", 0.3294, 0.6047, 0.1503], ["O", "4e", 0.3471, 0.2217, 0.5547]], "relaxed_in": "r²SCAN", "starting_structure": "a calculated one from the Materials Project"}, "notes_on_the_results": {"notes": ["Thermal expansion, quasi-harmonic to first order, in the DFT code with r²SCAN. The phonons are frozen waves at one special wavevector, in a supercell of 64 atoms, with the crystal pulled and pushed by up to 0.8%. The wavevectors were chosen by the learned potentials PET-OMAD and PET-MAD, which give 5.2 and 4.6 × 10⁻⁶/K for the mean coefficient, on structures that the potentials relaxed and DFT didn't. In our tests on smaller cells such a set typically missed a denser one's mean coefficient by 1%, and one time in ten by 4%.", "At 300 K the mean linear coefficient is 4.4 × 10⁻⁶/K. The mean coefficient is 1.6 at 100 K, 3.2 at 200 K, 5.2 at 400 K, 5.8 at 500 K, 6.5 at 700 K, 6.9 at 1000 K and 7.1 at 1300 K, and averages 6.1 from 300 to 1000 K. The modes and the stiffness are kept as at 0 K, so a real crystal's coefficient usually rises further when hot.", "At 300 K the coefficient is the mean Grüneisen parameter, 1.13, times the heat capacity, 2.67 J/(K cm³), over three times the bulk modulus, 230.2 GPa by Reuss's bound, all at the volume that zero-point motion gives at 0 K. The first two multiply to the thermal pressure coefficient, by which the pressure rises at fixed volume: 3.03 MPa/K. The full quasi-harmonic approximation, which lets the crystal soften as it swells and here, as a simplification, takes each frequency as a straight line in the strain, gives 4.5 × 10⁻⁶/K, and in insulators tends to overshoot.", "The lowest third of the modes, at 243 cm⁻¹ on average and with 55% of their kinetic energy on O, have a Grüneisen parameter of 1.34, and add 2.8 × 10⁻⁶/K to the mean coefficient. For the middle third (576 cm⁻¹, 86% on O) those are 0.84 and 1.1, and for the highest (967 cm⁻¹, 54% on B) 1.05 and 0.5. In our test, a finer set of wavevectors typically moved such a parameter by under 0.1, but by up to 0.4, and a frequency by up to 6%. No mode at these wavevectors has a negative Grüneisen parameter.", "Zero-point motion changes the static crystal's volume by +0.88%, and warming to 300 K by a further +0.21%, which makes 8.58 Å³ per atom. That takes the bulk modulus from the static crystal's 237.5 GPa to 228.5. The heat capacity at 300 K is 13.8 J/(K·mol of atoms) at constant volume, and 13.8 at constant pressure.", "The calculated modes' frequencies follow, in cm⁻¹ at the volume of 0 K, with each one's Grüneisen parameter under an even pressure in brackets. At q = (0, 1/2, 0): 2 × 85 (2.59), 2 × 101 (1.38), 2 × 123 (2.23), 2 × 139 (1.43), 2 × 157 (1.58), 2 × 183 (1.28), 2 × 223 (1.03), 2 × 240 (0.67), 2 × 258 (1.07), 2 × 276 (1.72), 2 × 296 (0.75), 2 × 314 (1.18), 2 × 349 (0.84), 2 × 363 (1.04), 2 × 388 (1.30), 2 × 399 (0.90), 2 × 415 (0.78), 2 × 430 (1.11), 2 × 452 (1.44), 2 × 475 (0.89), 2 × 494 (0.89), 2 × 509 (0.69), 2 × 529 (0.67), 2 × 572 (0.71), 2 × 581 (0.79), 2 × 605 (0.69), 2 × 650 (0.71), 2 × 672 (0.93), 2 × 674 (0.70), 2 × 695 (0.66), 2 × 715 (0.73), 2 × 748 (0.69), 2 × 772 (0.98), 2 × 802 (1.07), 2 × 816 (0.95), 2 × 857 (1.12), 2 × 877 (0.93), 2 × 888 (1.05), 2 × 941 (1.48), 2 × 965 (0.98), 2 × 998 (1.27), 2 × 1013 (0.93), 2 × 1029 (1.12), 2 × 1043 (0.98), 2 × 1081 (1.00), 2 × 1103 (0.95), 2 × 1124 (0.99), 2 × 1161 (0.98). Here q is in the reciprocal axes of the conventional cell.", "In DFT the crystal is stable at the wavevectors that were calculated, near the volume that zero-point motion gives it, and hasn't been tested elsewhere. It is stable throughout the zone in the learned potentials PET-OMAD, PET-MAD and PET-OMat, on structures that the potentials relaxed and DFT didn't. Left out are defects, melting and other changes of phase, and any anharmonicity beyond the modes' shift with strain."], "on_the_method": {"caveats": ["The wavevectors were chosen by the learned potentials PET-OMAD and PET-MAD, which give 5.2 and 4.6 × 10⁻⁶/K for the mean coefficient, on structures that the potentials relaxed and DFT didn't. In our tests on smaller cells such a set typically missed a denser one's mean coefficient by 1%, and one time in ten by 4%.", "For the middle third (576 cm⁻¹, 86% on O) those are 0.84 and 1.1, and for the highest (967 cm⁻¹, 54% on B) 1.05 and 0.5. In our test, a finer set of wavevectors typically moved such a parameter by under 0.1, but by up to 0.4, and a frequency by up to 6%."]}}, "run_times": {"this_calculation": ["The learned potential PET-OMAD, relaxation, and quasi-harmonic phonons in supercells (32-atom unit cell): 2.6 min on 16 vCPUs (AMD EPYC).", "The learned potential PET-MAD, relaxation, and quasi-harmonic phonons in supercells (32-atom unit cell): 2.0 min on 16 vCPUs (Intel Xeon).", "The learned potential PET-OMat, relaxation, and quasi-harmonic phonons in supercells (32-atom unit cell): 2.3 min on 16 vCPUs (AMD EPYC).", "r²SCAN single point, 108 runs: from 6 s (32 atoms, 90 k-points) to 56 s (64 atoms, 16 k-points) on 16 vCPUs, summing to 31 min.", "Together these used 10 vCPU-hours."]}}